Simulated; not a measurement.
{"formula": "SnS", "space_group": "Cmcm", "property": "vacancy", "of": {"defect": "S vacancy", "charge": 0}, "method": {"name": "r²SCAN+rVV10 supercell, relaxed in a fixed cell", "program": "dft", "known_error": "In 25 pure metals the vacancy's energy was 0.3 eV from the measured one on average and up to 1.1 eV off, and five vacancies other than O's in compounds with a gap were 0.2 to 1.1 eV too low; no alloy or metallic compound was checked, and of magnetic compounds only two oxides, whose O vacancies were 0.3 and 0.9 eV too high."}, "notes": ["It is in a supercell of 60 atoms that repeats every 11.6 Å.", "In the compound the chemical potential of S is at most its element's, and wherever it is lower, the vacancy costs less by as much.", "Only the neutral defect was calculated, though in a crystal with a gap a charged one may cost less.", "The values leave out spin–orbit coupling.", "The remaining notes are on the crystal's structure and ground state.", "A real form can lie above another if it is made at high pressure or temperature. DFT can also misrank two forms, as r²SCAN puts rutile above anatase, and hcp Co above bcc."], "caution": "Some of these results are doubtful; see the notes after them.", "values": {"formation_energy_with_its_atom_put_in_its_element_eV": 2.31, "element_as": "orthorhombic S₈ (space group Fddd)", "change_of_net_moment_muB": 0.0}, "structure": {"cell": {"a": 4.062, "b": 11.565, "c": 4.063}, "sites": [["Sn", "4c", 0, 0.1251, 0.25], ["S", "4c", 0, 0.3476, 0.25]], "relaxed_in": "r²SCAN+rVV10", "starting_structure": "a measured one from the Crystallography Open Database"}, "ground_state": {"method": "r²SCAN+rVV10", "program": "dft", "energy_above_hull_meV_per_atom": 23, "magnetic_order": "none"}, "notes_on_the_results": {"notes": ["Another defect let the crystal relax to a form that is 8 meV per atom lower, so the crystal is unstable at 0 K, and these numbers are for the undistorted form.", "With no atom moved, it would take 2.66 eV in a run without spin, and perhaps far less with spin.", "Relaxing moves the nearest atoms: 5 Sn by 0.08 to 0.32 Å inwards.", "The crystal's gap in r²SCAN+rVV10 is 0.30 eV, and the vacancy leaves no level deep in it, and no free electrons or holes. Its filled levels lie in the valence band or near it, so any electrons that it frees lie that low, which doesn't rule out a deep donor.", "The vacancy is set against the supercell relaxed without it, which lies 0.04 eV under the undistorted crystal. A learned potential (PET-OMat) gave DFT its first guess. It finds the crystal itself ready to distort, as DFT does, so it didn't look for other minima, and one may be lower. From the undistorted crystal, DFT reached the same energy.", "The remaining notes are on the crystal's structure and ground state.", "The crystal lies 23 meV per atom above another structure of this formula, a measured one (COD 8104281) in space group Pnma.", "In r²SCAN+rVV10, a gap as narrow as this crystal's is often half the real one, or less."]}, "run_times": {"this_property": ["The learned potential PET-OMat, relaxations of a supercell with a vacancy (59 atoms, 1 defect position): 29 s on 16 vCPUs (AMD EPYC).", "r²SCAN+rVV10 relaxation in a fixed cell, 3 runs (8 k-points): from 54 s (60 atoms, 6 steps) to 88 s (59 atoms, 8 steps) on 16 vCPUs (AMD EPYC), summing to 3.3 min.", "r²SCAN+rVV10 single point, 7 runs: from 24 s (59 atoms, 8 k-points) to 95 s (59 atoms, 8 k-points, spin-polarised) on 16 vCPUs (AMD EPYC), summing to 5.8 min.", "r²SCAN+rVV10 single point, 2 runs (4 atoms): 9 s (120 k-points) and 13 s (540 k-points) on 4 vCPUs (AMD EPYC).", "Together these used 2.6 vCPU-hours.", "Its runs, timed or not, include those on the perfect crystal, but not any shared ones behind its element's energy."]}}